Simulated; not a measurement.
{"formula": "TiPd15Sn4", "space_group": "P4/mmm", "property": "Mössbauer parameters", "of": {"nucleus": "119Sn"}, "method": {"name": "r²SCAN", "program": "dft", "known_error": "In our tests its isomer shifts missed 27 measured ones by 0.12 mm/s on average, and its splittings were typically a quarter off, and too large for tin(II)."}, "notes": ["The parameters are for atoms at rest. Velocities are for the γ ray of 23.87 keV. The splitting has the sign of eQVzz, for the excited level's tabulated quadrupole moment Q of −132 mb (Stone, IAEA, INDC(NDS)-0833, 2021). A site's number counts its element's sites in the structure's order.", "The isomer shift is against CaSnO₃ or SnO₂, from the density at the nucleus by a straight line that is fitted to the measured shifts of 27 sites. How well it ranks similar crystals hasn't been tested.", "Spin–orbit coupling is left out, which can move the gradients at and beside Sn. In our tests it moved some heavy elements' by next to nothing, and Bi's in Bi₂Se₃ by over half."], "values": {"sites": {"Sn1": {"isomer_shift_mm_per_s": 1.7, "quadrupole_splitting_mm_per_s": -0.05, "Vzz_1e21_V_per_m2": 0.64, "asymmetry": 0, "Vzz_axis": "along c"}, "Sn2": {"isomer_shift_mm_per_s": 1.7, "quadrupole_splitting_mm_per_s": -0.01, "Vzz_1e21_V_per_m2": 0.107, "asymmetry": 0, "Vzz_axis": "along c"}}, "mean_isomer_shift_mm_per_s": 1.7}, "structure": {"cell": {"a": 3.981, "c": 19.89}, "sites": [["Ti", "1a", 0, 0, 0], ["Pd", "1c", 0.5, 0.5, 0], ["Pd", "2e", 0, 0.5, 0.5], ["Pd", "2h", 0.5, 0.5, 0.1959], ["Pd", "2h", 0.5, 0.5, 0.3984], ["Pd", "4i", 0, 0.5, 0.094], ["Pd", "4i", 0, 0.5, 0.2974], ["Sn", "2g", 0, 0, 0.1977], ["Sn", "2g", 0, 0, 0.3994]], "relaxed_in": "r²SCAN", "starting_structure": "a calculated one from the Alexandria database"}, "ground_state": {"method": "r²SCAN", "program": "dft", "energy_above_hull_meV_per_atom": 0, "magnetic_order": "none"}, "notes_on_the_results": {"notes": ["By Löwdin's projections, Sn1's valence shell holds 1.43 s and 2.51 p electrons, of which the p orbital along the axis of Vzz holds 0.84 electrons, and the two across it 0.83 each on average; Sn2's valence shell holds 1.42 s and 2.48 p electrons, of which the p orbital along the axis of Vzz holds 0.83 electrons, and the two across it 0.82 each on average. These counts move charge from anions to cations, so they compare only between sites with like neighbours, and to about 0.03 electron. In our tests an imbalance of under 0.2 electron followed the gradient poorly. In a few test crystals an s electron was worth about +3.6 mm/s of shift, and a p electron −0.4."]}, "run_times": {"this_property": ["r²SCAN single point with electric field gradients, 2 runs (20 atoms): 17 s (324 k-points) and 38 s (576 k-points) on 16 vCPUs (Intel Xeon).", "r²SCAN single point (20 atoms, 676 k-points): 80 s on 16 vCPUs (Intel Xeon).", "Together these used 36 vCPU-minutes."]}}